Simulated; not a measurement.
{"formula": "SrBi4Fe4TiO15", "space_group": "Cm", "property": "altermagnetism and spin splitting", "method": {"name": "r²SCAN+U (U = 2.5 eV on Fe and 1.4 eV on Ti)", "program": "dft", "known_error": "Its classing of a given order agreed with a second analysis for all 137 antiferromagnets in our tests, and r²SCAN overstated the largest splitting by 40% in the one metal that we set against photoemission (Yang et al., arXiv:2405.12575)."}, "notes": ["These values belong to the calculated collinear order, which may well not be the real one, and another order would have others.", "The remaining notes are on the crystal's structure and ground state.", "In our tests on oxides, the gap in r²SCAN with a U missed measured ones by 0.5 eV on average, and was about as often too wide as too narrow.", "With spin–orbit coupling a gap in r²SCAN+U is usually too narrow, so it needn't be nearer the real one than the gap without.", "r²SCAN+U can choose the wrong magnetic order, or give one to a crystal that really has none."], "caution": "The crystal's structure or ground state is in some doubt; see the notes after the results.", "structure": {"cell": {"a": 5.363, "b": 26.678, "c": 4.736, "beta": 92.77}, "sites": [["Sr", "2a", 0.0071, 0, -0.0858], ["Bi", "4b", 0.0333, 0.3996, 0.8565], ["Bi", "4b", 0.0328, 0.2009, 0.8597], ["Fe", "4b", -0.0173, 0.0988, 0.4375], ["Fe", "4b", 0.4782, 0.1998, 0.4329], ["Ti", "2a", 0.4802, 0, 0.441], ["O", "2a", 0.4925, 0, 0.0679], ["O", "4b", 0.2194, 0.152, 0.5638], ["O", "4b", 0.2226, 0.3514, 0.5663], ["O", "4b", 0.2288, 0.2502, 0.569], ["O", "4b", 0.2284, 0.4501, 0.5747], ["O", "4b", 0.2425, 0.05, 0.5405], ["O", "4b", 0.4342, 0.4023, 0.0481], ["O", "4b", 0.4435, 0.2011, 0.0427]], "relaxed_in": "r²SCAN+U (U = 2.5 eV on Fe and 1.4 eV on Ti)", "starting_structure": "a calculated one from the Materials Project"}, "values": {"is_altermagnet": true, "largest_spin_moment_within_a_sphere_μB": 3.79, "wave_type": "d", "mean_splitting_in_the_top_1_eV_of_filled_states_eV": 0.018, "mean_splitting_in_the_bottom_1_eV_of_empty_states_eV": 0.005, "largest_splitting_in_those_filled_states_eV": 0.114, "is_clearly_below_other_sorts_of_order": false, "best_other_order_less_best_altermagnet_meV_per_magnetic_atom": 0.3}, "ground_state": {"method": "r²SCAN+U", "program": "dft", "energy_above_hull_meV_per_atom": 23, "magnetic_order": "antiferromagnetic"}, "notes_on_the_results": {"notes": ["In the calculated order, spins are opposed in all of the Fe1–Fe2 pairs at 3.78 Å and in all of the Fe2–Fe2 pairs at 3.79 Å. An element's sites are numbered as they come in the structure. The real crystal's pattern can be another.", "It is an altermagnet, of d-wave type. No translation or inversion takes one spin's atoms to the other's, but a mirror does. So the two spins' bands are split, with a sign that changes across two surfaces through Γ. Of the orders that were searched, the best that isn't an altermagnet lies within 0.5 meV per Fe of it, which is too close to rank. An order that alternates from cell to cell is no altermagnet. For each of the 5 distinct ways to double the cell, the one that is most like this order was also run, with no atom moved from this order's own relaxed structure. The lowest of those, which alternates across the (010) planes, lies within 0.5 meV per Fe of it, which is too close to rank. The energy that is given for the best other order counts the lowest of the doubled cells too.", "The splittings leave out spin–orbit coupling, and are between each band and the same band of the other spin at its k-point. A mean splitting is over a mesh of 251 k-points that is skewed to keep off the planes where symmetry allows no splitting. The largest splitting found in the top 1 eV of the filled states is 0.11 eV, between −1.09 and −0.97 eV from the valence top, at a point near k = (0.25, 0.5, −0.1). Bands are paired in order of energy, which understates a splitting where they cross. Here k is in the reciprocal axes of the conventional cell.", "The remaining notes are on the crystal's structure and ground state.", "The crystal's relaxation moved far from the starting structure."]}, "run_times": {"this_property": ["r²SCAN+U single point with band energies (25 atoms, 120 k-points, bands at 125 k-points, spin-polarised): 1.9 min on 16 vCPUs (AMD EPYC).", "r²SCAN+U single point, 6 runs (spin-polarised): from 39 s (25 atoms, 72 k-points) to 78 s (50 atoms, 36 k-points) on 16 vCPUs (AMD EPYC), summing to 6.3 min.", "Together these used 2.2 vCPU-hours."]}}